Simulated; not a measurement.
{"material": "amorphous Sn₄₆Zn₂₂In₁₆W₁₆ oxide", "family": "amorphous oxide semiconductors", "design": {"base": "Sn", "second": "W", "second_percent": 16, "third": "Zn", "third_percent": 22, "fourth": "In", "fourth_percent": 16}, "nominal_atomic_percent": {"In": 5.59, "O": 65.03, "Sn": 16.08, "W": 5.59, "Zn": 7.69}, "method": "One cell of this glass, which learned potentials quenched from the melt and DFT then relaxed. One cell's values scatter about the glass's. Springs kept the hot anions from pairing. So fast a quench leaves more disorder than a real glass has, and the composition may really crystallise or unmix. VASP then calculated the cells in r²SCAN+rVV10 at one k-point, without spin. A cell counts as relaxed if no force is over 0.15 eV/Å. A learned potential proposes how the ions follow a strain or a field, and directions in which it slides are pinned. That can leave one cell's modulus a fifth too high. The moduli are Voigt's averages, an upper bound. Neighbours are counted within 1.32 times the cation's usual distance to its three nearest anions, and their means are over the cations. The mean bond length averages each kind of bond's median. The formation energy is from the elements' crystals and molecules, whose runs had their own cutoff and k-meshes, with no correction. The electrons' responses are plain r²SCAN's. ε∞ is from our DFT code, by perturbation theory on a 3×3×3 mesh, with the cells as VASP had relaxed them. The ions' part of κ is VASP's, with Born charges from a finite field at one k-point. The spectrum is VASP's, of independent electrons on a 3×3×3 mesh, with the empty bands raised by HSE06's shift. Tauc's line is fitted where α is 30,000 to 200,000 per cm, and no gap is given where it ends well below the cells' lowest transitions. The index is at 633 nm, from our DFT code's ε∞, with that spectrum's dispersion.", "check_against_measurements": {"summary": "Against measurements on dense films and bulk glasses of oxides and oxynitrides, this method's mean error, and its root-mean-square error in a change, were: density 1% low and 5% (45 cases); Young's modulus 18% low and 21% (29 cases); index 1% high and 3% (34 cases); dielectric constant κ 3% low and 37% (76 cases); Tauc gap 13% low and 23% (31 cases, and 1 with no value). Over amorphous materials of all sorts, they were 1% high and 2% for 50 bond lengths, and 1% high and 13% for 53 coordination numbers. No formation energy or thermal conductivity was compared. Those cases had ε∞ from VASP's finite field at one k-point, so the index and κ with our DFT code's ε∞ haven't been compared with measurements.", "properties": {"density": {"bar": "met", "least_change_taken_as_resolved": "12%"}, "Young's modulus": {"bar": "missed, with an error in a change of 21% (23% among films), against a bar of 11% and 64% for predicting no change", "least_change_taken_as_resolved": "26%"}, "refractive index": {"bar": "missed, with an error in a change of 4.1% among films, against a bar of 3.5% and 19% for predicting no change", "least_change_taken_as_resolved": "7%"}, "dielectric constant κ": {"bar": "missed, with an error in a change of 37% (45% among films), against a bar of 15% and 90% for predicting no change", "least_change_taken_as_resolved": "57%"}, "mean bond length": {"bar": "missed, with an error in a change of 2.7% among films, against a bar of 2% and 22% for predicting no change", "least_change_taken_as_resolved": "4%"}, "mean coordination number": {"bar": "missed, with an error in a change of 13% (15% among films), against a bar of 10% and 69% for predicting no change", "least_change_taken_as_resolved": "17%"}}}, "atoms_in_the_cell": {"In": 6, "O": 66, "Sn": 16, "W": 6, "Zn": 7}, "density_g_per_cm3": 6.674, "youngs_modulus_gpa": 103.167, "mean_coordination": 5.429, "mean_bond_length_angstrom": 2.038, "formation_energy_ev_per_atom": -1.858, "static_dielectric_constant": 18.435, "refractive_index": 2.105, "tauc_gap_ev": 3.294, "bulk_modulus_gpa": 89.732, "shear_modulus_gpa": 39.425, "electronic_dielectric_constant": 4.238, "hse06_gap_between_levels_at_gamma_ev": 3.152, "failures": [], "structure_from_the_learned_potential": {"cubic_cell_side_angstrom": 10.931, "positions_angstrom": {"In": [[7.763, 4.686, 6.693], [8.043, 8.23, 1.868], [8.792, 10.234, 9.984], [0.23, 7.802, 10.848], [1.259, 8.272, 3.48], [5.084, 3.162, 0.744]], "O": [[7.719, 0.813, 7.825], [4.849, 2.069, 9.731], [8.19, 6.575, 5.891], [10.374, 7.063, 7.848], [9.425, 8.943, 0.585], [3.793, 2.276, 6.761], [5.132, 7.131, 8.242], [9.603, 3.428, 6.745], [6.147, 4.481, 2.088], [9.721, 4.267, 3.125], [2.385, 3.599, 10.113], [6.057, 7.844, 2.567], [6.434, 4.049, 10.124], [4.386, 5.371, 10.862], [10.826, 6.914, 2.767], [5.621, 5.07, 6.033], [1.506, 6.141, 0.667], [7.768, 1.142, 10.602], [0.126, 3.358, 0.739], [2.997, 5.34, 5.176], [1.53, 10.122, 7.449], [6.142, 1.484, 5.062], [5.247, 7.719, 5.469], [2.845, 7.9, 6.584], [5.478, 1.527, 2.127], [3.901, 6.019, 2.731], [7.716, 8.747, 9.009], [4.207, 3.233, 4.098], [3.327, 3.526, 1.772], [7.44, 3.868, 4.709], [2.913, 0.014, 5.101], [8.394, 3.797, 1.027], [0.197, 8.451, 5.457], [2.849, 9.952, 9.695], [8.371, 9.36, 6.496], [3.73, 4.944, 8.241], [1.246, 2.8, 5.525], [5.665, 10.178, 4.242], [10.58, 0.545, 6.089], [9.867, 6.032, 0.188], [1.13, 4.593, 7.787], [8.196, 0.234, 4.634], [6.512, 3.17, 7.421], [1.317, 9.258, 1.308], [1.393, 4.462, 3.134], [8.626, 8.421, 3.914], [7.097, 6.671, 0.345], [7.893, 6.035, 3.141], [0.002, 5.553, 5.356], [10.855, 9.299, 9.344], [10.907, 10.08, 3.358], [7.83, 2.166, 2.87], [8.809, 3.376, 9.38], [4.14, 7.875, 0.501], [1.768, 7.275, 9.221], [3.206, 8.582, 3.8], [5.296, 10.064, 7.043], [7.286, 10.383, 2.097], [3.958, 10.5, 1.506], [1.729, 1.638, 8.175], [10.152, 0.97, 9.345], [7.811, 5.877, 8.501], [1.557, 1.212, 2.645], [9.958, 0.734, 1.28], [1.433, 0.777, 0.161], [5.625, 9.947, 10.175]], "Sn": [[1.026, 8.174, 7.462], [8.534, 7.627, 7.602], [6.905, 10.857, 6.168], [1.086, 0.021, 9.268], [9.698, 9.879, 4.991], [3.342, 2.884, 8.553], [0.046, 5.143, 1.721], [6.893, 2.246, 9.136], [1.665, 0.909, 6.24], [5.4, 6.339, 1.392], [4.033, 9.363, 5.523], [2.561, 5.608, 9.967], [8.208, 5.157, 10.402], [4.193, 6.354, 6.584], [9.482, 2.306, 0.053], [5.286, 3.112, 5.751]], "W": [[0.315, 4.129, 6.324], [6.708, 0.755, 3.15], [0.617, 0.028, 1.802], [4.072, 9.591, 0.005], [7.91, 4.192, 2.988], [3.144, 4.577, 3.476]], "Zn": [[9.544, 1.498, 7.469], [6.879, 7.448, 4.504], [1.906, 2.61, 0.887], [9.645, 6.724, 4.381], [4.716, 9.212, 2.789], [5.545, 5.535, 9.175], [5.817, 8.87, 8.523]]}}, "structure_relaxed_by_dft": {"cubic_cell_side_angstrom": 10.9, "positions_angstrom": {"In": [[7.738, 4.68, 6.675], [8.055, 8.147, 1.862], [8.739, 10.214, 9.967], [0.234, 7.779, 10.799], [1.247, 8.202, 3.486], [5.051, 3.144, 0.743]], "O": [[7.713, 0.798, 7.826], [4.825, 2.047, 9.696], [8.158, 6.564, 5.873], [10.341, 7.022, 7.85], [9.402, 8.905, 0.563], [3.803, 2.267, 6.737], [5.093, 7.13, 8.234], [9.596, 3.446, 6.713], [6.124, 4.455, 2.095], [9.693, 4.234, 3.156], [2.375, 3.575, 10.094], [6.046, 7.816, 2.558], [6.416, 4.026, 10.099], [4.373, 5.338, 10.845], [10.753, 6.898, 2.747], [5.593, 5.067, 6.043], [1.501, 6.116, 0.683], [7.732, 1.15, 10.598], [0.123, 3.35, 0.738], [2.95, 5.317, 5.194], [1.555, 10.114, 7.402], [6.117, 1.457, 5.047], [5.224, 7.704, 5.472], [2.818, 7.882, 6.563], [5.456, 1.496, 2.105], [3.888, 6.006, 2.751], [7.686, 8.725, 8.985], [4.193, 3.213, 4.089], [3.305, 3.518, 1.782], [7.356, 3.85, 4.709], [2.942, 0.046, 5.066], [8.388, 3.804, 1.03], [0.193, 8.438, 5.466], [2.849, 9.929, 9.628], [8.357, 9.34, 6.48], [3.724, 4.933, 8.231], [1.261, 2.815, 5.486], [5.653, 10.138, 4.195], [10.558, 0.554, 6.057], [9.842, 6.019, 0.176], [1.142, 4.586, 7.786], [8.18, 0.244, 4.609], [6.519, 3.136, 7.387], [1.323, 9.212, 1.281], [1.367, 4.454, 3.138], [8.596, 8.408, 3.903], [7.075, 6.635, 0.337], [7.892, 6.015, 3.108], [0.024, 5.6, 5.346], [10.83, 9.272, 9.268], [10.89, 10.021, 3.339], [7.787, 2.164, 2.863], [8.795, 3.363, 9.345], [4.151, 7.839, 0.461], [1.769, 7.252, 9.195], [3.18, 8.567, 3.793], [5.272, 10.065, 7.019], [7.296, 10.335, 2.077], [3.927, 10.461, 1.492], [1.706, 1.663, 8.138], [10.122, 0.97, 9.329], [7.766, 5.867, 8.478], [1.57, 1.192, 2.657], [9.936, 0.724, 1.277], [1.447, 0.766, 0.152], [5.632, 9.957, 10.146]], "Sn": [[1.007, 8.169, 7.453], [8.511, 7.609, 7.583], [6.904, 10.835, 6.163], [1.084, 0.036, 9.22], [9.678, 9.859, 4.965], [3.332, 2.881, 8.523], [0.025, 5.122, 1.724], [6.865, 2.233, 9.116], [1.681, 0.932, 6.2], [5.386, 6.31, 1.4], [4.007, 9.34, 5.515], [2.549, 5.583, 9.951], [8.19, 5.139, 10.36], [4.161, 6.337, 6.581], [9.456, 2.296, 0.059], [5.299, 3.109, 5.718]], "W": [[0.342, 4.158, 6.296], [6.67, 0.709, 3.142], [0.634, 0.012, 1.792], [4.065, 9.564, 10.88], [7.88, 4.142, 2.983], [3.12, 4.557, 3.482]], "Zn": [[9.534, 1.523, 7.445], [6.848, 7.447, 4.493], [1.893, 2.594, 0.905], [9.574, 6.682, 4.363], [4.688, 9.165, 2.766], [5.545, 5.549, 9.169], [5.791, 8.861, 8.49]]}}, "run_times": ["r²SCAN response to a field in our DFT code, 4 runs (98 to 103 atoms): 32 to 38 s each on one H100."]}